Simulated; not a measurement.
{"formula": "AgNi5Te8", "space_group": "F-43m", "property": "plasma frequency and Fermi velocity", "method": {"name": "r²SCAN", "program": "The DFT code and BoltzTraP2 26.3.1", "known_error": "In our tests on 28 metals, its plasma frequencies missed the measured ones by 13% in the median and were mostly too high, most of all in the magnets Fe and FeSn, at 1.7 and 2.6 times the measured."}, "notes": ["BoltzTraP2 interpolated the bands from 72 irreducible k-points. The sums over the Fermi surface are at 300 K, without spin–orbit coupling. The plasma frequency is Drude's, unscreened. All electrons are taken to have one mean free path λ, which isn't calculated. Correlations that make electrons heavier are left out."], "structure": {"cell": {"a": 10.871}, "sites": [["Ag", "4a", 0, 0, 0], ["Ni", "4c", 0.25, 0.25, 0.25], ["Ni", "16e", 0.6244, 0.6244, 0.6244], ["Te", "16e", 0.3836, 0.3836, 0.3836], ["Te", "16e", 0.8593, 0.8593, 0.8593]], "relaxed_in": "r²SCAN", "starting_structure": "a calculated one from the Alexandria database"}, "values": {"plasma_frequency_eV": 3.37, "rms_fermi_velocity_1e5_m_per_s": 3.99, "resistivity_times_mean_free_path_1e-16_ohm_m2": 19.6}, "ground_state": {"method": "r²SCAN", "program": "dft", "energy_above_hull_meV_per_atom": 38, "magnetic_order": "none"}, "notes_on_the_results": {"notes": ["On their own k-mesh, these sums have 0.63 states per eV and atom at the Fermi level."]}, "run_times": {"this_property": ["r²SCAN single point with band energies, 2 runs (14 atoms, 5×5×5 k-mesh): 30 s (bands at 16 k-points) and 59 s (bands at 35 k-points) on 4 vCPUs (Intel Xeon).", "r²SCAN single point with band energies, 3 runs (14 atoms, 5×5×5 k-mesh): from 25 s (bands at 72 k-points) to 99 s (bands at 320 k-points) on 16 vCPUs (Intel Xeon), summing to 3.6 min.", "BoltzTraP2, band interpolation and Boltzmann transport, 3 runs (14 atoms, 8 bands): from 4 s (16 irreducible k-points) to 4 s (72 irreducible k-points) on 4 vCPUs (AMD EPYC), summing to 12 s.", "Together these used 65 vCPU-minutes."]}}